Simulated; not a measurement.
{"formula": "Fe2PS3", "space_group": "Pm", "property": "band gap", "method": {"name": "HSE06, without phonons or spin–orbit coupling", "program": "dft", "known_error": "In our tests on 44 magnetic insulators of 3d metals, HSE06 missed the measured gap, mostly an edge of absorption, by 0.7 eV on average, and was usually too wide."}, "notes": ["Whether the gap is direct is judged in the zone of the magnetic cell, which is twice as large as the crystal's primitive cell and folds its bands.", "HSE06 can open a false gap in a magnetic chalcogenide, pnictide or intermetallic compound of V, Cr, Fe, Co or Ni that is really a metal, or make a real gap far too wide: in one of our tests three times the measured one.", "The remaining notes are on the crystal's structure and ground state.", "Without a U, r²SCAN can turn an insulating sulfide or selenide with moments into a metal, as r²SCAN did GaV₄S₈ in our tests, though most such metals had no gap in HSE06 either.", "r²SCAN can give a metal moments that are too large, or that the real one lacks, and can choose the wrong order."], "values": {"band_gap_eV": 0.15, "gap_type": "direct", "least_direct_gap_eV": 0.15}, "structure": {"cell": {"a": 4.535, "b": 3.284, "c": 5.467, "beta": 90.93}, "sites": [["Fe", "1a", 0, 0, 0], ["Fe", "1b", 0.4994, 0.5, 0.4999], ["P", "1a", 0.8105, 0, 0.37], ["S", "1a", 0.1818, 0, 0.6227], ["S", "1b", 0.2986, 0.5, 0.1231], ["S", "1b", 0.6975, 0.5, 0.8774]], "relaxed_in": "r²SCAN", "starting_structure": "a calculated one from the Open Quantum Materials Database"}, "ground_state": {"method": "r²SCAN", "program": "dft", "energy_above_hull_meV_per_atom": 26, "band_gap_eV": 0.0, "magnetic_order": "antiferromagnetic"}, "run_times": {"this_property": ["HSE06 single point with band energies, 4 runs (12 atoms, 96 k-points, spin-polarised): from 53 s (bands at 5 k-points) to 68 s (bands at 7 k-points) on 16 vCPUs (AMD EPYC), summing to 3.8 min.", "PBEsol+U single point, 2 runs (12 atoms, 18 k-points, spin-polarised): 6 to 7 s each on 4 vCPUs (AMD EPYC).", "PBEsol+U search for the lowest filling of the orbitals (12 atoms, 18 k-points, spin-polarised, light settings): 2.2 min on 4 vCPUs (AMD EPYC).", "Together these used 71 vCPU-minutes."]}}